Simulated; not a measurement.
{"material": "amorphous SiO₂/largely crystalline HfO₂ with an oxide layer of 75% Yb and 25% Ta", "family": "dipole layers between amorphous silica and largely crystalline hafnia", "design": {"dopant": "Yb", "codopant": "Ta", "share": 25}, "added_cations_1e14_per_cm2": {"Ta": 1.81, "Yb": 5.44}, "method": "Learned potentials made this structure. NEP89 quenched the two films, and PET-MAD relaxed them, and then, with every mass set to 25 u, melted the middle of the stack at 5000 K, held it at 3200 K for 4.5 ps, cooled it to 1400 K in 9 ps and then to 100 K, and relaxed it. r²SCAN in VASP at 420 eV (PAW, Γ point, dipole correction) then relaxed it for up to 12 steps, towards 0.12 eV/Å. Atoms tagged 0 stayed where the potentials put them, and those tagged 2 moved as one body. A threshold shift is the vacuum step of a blank, which is the same stack with a layer of HfO₂, less this stack's. The learned potential is poor for open 4f shells, so it melted Lu in place of Yb, and only the DFT relaxation tells the two apart. There Yb is trivalent, with its 4f electrons held in the core, so their levels are left out of the gap. Our DFT code has no PAW file of Eu, Gd or Yb with 4f in the core, so VASP calculated these cells. The undoped ones are our DFT code's.", "check_against_measurements": "This method missed its check: for six elements, differences between mean shifts were 0.32 V off, where 0.25 was allowed and predicting no change gives 0.44. That supports a large change's direction, and not its size. The other quantities are unchecked. No measured shift was compared for Yb.", "limits": "There is no silicon channel, gate metal or fixed charge, and the layer was put at the interface by hand. The potentials have no explicit long-range electrostatics. PET-MAD's energies favour large dipoles more than r²SCAN's do, so it probably exaggerates differences between layers. The slab's free faces can set its gap. The melt's height is fixed by an assumed volume for each oxide, which the added thickness mostly repeats.", "note": "This is one small glass. Its step scatters from glass to glass by 0.6 to 1.2 V, depending on the layer, so only the mean of many is a prediction. A state's shares are of its weight inside VASP's PAW spheres, and another division would give other shares.", "zero_of_the_shifts": "The blank only adds HfO₂ to HfO₂, which should shift nothing, yet its vacuum step lies 0.26 ± 0.05 V from that of the stack with no layer, for an unknown cause. So the zero of these shifts is unsure by about that much, and those from the blank were mostly more negative than the measured ones.", "threshold_shift_of_all_cells_V": {"mean": 0.003, "standard_error": 0.075, "cells": 128, "mean_from_the_stack_with_no_layer": 0.268}, "r2SCAN": {"vacuum_step_hafnia_less_silica_eV": -1.411, "slab_gap_eV": 3.888, "highest_filled_state_shares": {"O": 0.89, "Si": 0.0, "Hf": 0.08, "Yb": 0.02, "Ta": 0.0}, "lowest_empty_state_shares": {"O": 0.15, "Si": 0.0, "Hf": 0.85, "Yb": 0.0, "Ta": 0.0}, "threshold_shift_V": 0.181, "largest_force_left_eV_per_angstrom": 0.101, "dopants": {"Ta": {"effective_coordination_number": 5.12, "oxygen_bond_angstrom": 1.971, "share_of_its_oxygens_on_Si": 0.0, "share_of_its_oxygens_on_Hf": 0.82}, "Yb": {"effective_coordination_number": 4.67, "oxygen_bond_angstrom": 2.181, "share_of_its_oxygens_on_Si": 0.45, "share_of_its_oxygens_on_Hf": 0.45}}, "Si_O_Si_bridges": 43, "oxygens_on_one_Si": 10, "O_O_bonds": 0}, "structure_from_the_learned_potentials": {"cell_angstrom": [10.5, 10.5, 29.0], "elements": "O Si O O Si Si O O O O O Si O Si O Si O O Si O O O O Si Si O Si O Si O Si O O O Si Si O O Si O O O Si O Si O Si Si Si O O O Si Si O O O Si O O O O O O O Si O O O O O O O O O Hf Hf O O O O O O O O Hf O O O O O O O Hf O O O O O O Hf Hf O O O O Hf O Hf Hf O O O Hf Hf O O O O Hf O O O Hf O Hf O O O Hf Hf Hf O Hf O Hf O Hf Hf Hf Hf O O Hf O O Yb O Yb Yb O O O Yb O O O O Ta Yb O Ta O O Yb O", "tags": "1000001100100110001011011011110010101011100100010011000011100010000010102122111222221221122212122111122111111221111212211121222222222211112211111111111111111111111111", "positions_angstrom": [[8.724, 9.322, 9.596], [5.124, 1.172, 6.199], [5.323, 3.706, 8.537], [8.865, 1.651, 5.902], [7.66, 2.62, 6.421], [10.136, 1.412, 6.872], [6.178, 2.735, 18.01], [3.654, 0.504, 10.52], [8.237, 4.099, 6.169], [4.528, 6.225, 8.543], [10.207, 9.188, 11.834], [8.641, 9.618, 8.029], [7.549, 8.554, 5.177], [3.33, 1.003, 12.07], [3.04, 2.652, 12.106], [0.167, 6.698, 8.563], [8.772, 8.165, 7.327], [3.753, 8.69, 9.004], [2.907, 10.007, 9.428], [9.89, 0.076, 7.75], [9.525, 4.136, 10.112], [4.446, 0.901, 13.241], [0.75, 8.021, 7.767], [9.357, 8.351, 10.735], [1.353, 9.325, 11.891], [2.434, 0.303, 8.063], [6.637, 8.575, 11.195], [5.583, 0.043, 16.361], [2.945, 4.186, 11.476], [3.334, 4.318, 9.935], [5.025, 7.752, 8.588], [9.002, 6.321, 5.359], [6.15, 1.882, 10.274], [10.246, 2.674, 7.901], [5.748, 3.848, 16.872], [6.013, 2.256, 8.734], [7.998, 10.161, 15.129], [3.163, 4.462, 7.14], [9.801, 2.606, 9.539], [3.921, 4.904, 12.566], [6.971, 10.185, 11.409], [3.552, 1.296, 5.819], [1.809, 5.321, 6.838], [1.812, 8.123, 12.852], [9.44, 5.14, 6.387], [1.423, 5.681, 8.391], [2.34, 0.419, 6.453], [0.057, 3.842, 11.402], [8.935, 7.883, 5.718], [7.305, 10.165, 7.304], [1.702, 9.35, 10.291], [0.553, 2.428, 10.622], [4.047, 4.688, 8.532], [1.264, 8.144, 6.218], [5.156, 1.198, 7.837], [0.493, 4.634, 6.117], [6.144, 8.086, 9.716], [7.39, 1.256, 11.144], [8.692, 1.543, 10.168], [9.471, 5.82, 7.865], [0.996, 1.225, 6.047], [10.416, 8.448, 5.314], [8.041, 7.775, 11.479], [2.024, 6.709, 5.971], [6.22, 2.295, 5.709], [6.49, 9.203, 6.256], [7.465, 2.416, 8.025], [5.609, 8.139, 7.112], [10.23, 7.165, 10.042], [2.268, 9.375, 5.931], [1.416, 4.708, 11.65], [5.518, 10.246, 5.522], [4.403, 4.992, 23.773], [9.169, 4.284, 15.501], [6.887, 10.241, 22.005], [8.362, 3.241, 23.392], [4.658, 3.395, 19.592], [5.628, 7.848, 20.111], [2.196, 10.11, 18.354], [1.637, 3.238, 22.006], [4.405, 8.49, 23.769], [6.884, 3.242, 22.009], [9.609, 3.25, 21.805], [4.405, 1.491, 23.77], [8.154, 1.412, 19.568], [5.772, 4.992, 22.299], [4.362, 10.243, 21.812], [5.416, 1.444, 20.124], [7.41, 1.912, 12.609], [1.637, 6.738, 22.008], [1.963, 1.486, 23.82], [9.657, 1.493, 23.758], [6.714, 5.1, 17.176], [0.524, 4.988, 22.291], [0.223, 8.549, 20.125], [7.217, 8.492, 23.82], [1.962, 4.986, 23.821], [4.874, 9.865, 18.619], [1.847, 4.349, 17.572], [1.649, 3.125, 15.134], [3.492, 10.478, 19.853], [0.527, 8.487, 22.289], [4.358, 6.743, 21.814], [3.027, 2.059, 19.46], [8.386, 5.238, 19.405], [9.14, 7.578, 14.978], [3.056, 5.901, 16.942], [0.305, 1.956, 20.14], [9.082, 9.866, 19.649], [0.527, 1.487, 22.288], [7.218, 1.49, 23.819], [4.302, 4.179, 17.574], [10.016, 7.33, 17.696], [6.767, 6.605, 18.985], [5.014, 8.608, 16.831], [1.963, 8.489, 23.82], [7.022, 7.69, 17.076], [6.886, 6.741, 22.01], [1.64, 10.239, 22.003], [8.863, 9.058, 16.444], [1.938, 6.94, 18.579], [0.329, 4.862, 20.189], [9.656, 4.993, 23.765], [9.116, 3.154, 19.678], [9.657, 8.49, 23.76], [8.363, 6.739, 23.393], [4.357, 3.246, 21.814], [9.61, 6.742, 21.804], [7.215, 4.991, 23.823], [3.108, 3.237, 23.398], [8.363, 10.24, 23.39], [5.774, 1.49, 22.298], [9.613, 10.242, 21.804], [3.109, 10.237, 23.396], [3.091, 4.756, 19.909], [9.924, 6.683, 19.577], [2.986, 8.625, 20.382], [3.697, 6.908, 19.902], [3.109, 6.737, 23.398], [5.775, 8.492, 22.298], [6.332, 0.731, 18.291], [6.85, 5.449, 13.936], [7.725, 9.906, 18.084], [1.57, 3.442, 19.36], [4.652, 6.805, 18.036], [5.351, 8.246, 14.932], [5.058, 6.564, 13.577], [10.142, 9.93, 17.997], [7.852, 6.102, 15.674], [6.087, 10.176, 14.181], [5.593, 8.247, 12.355], [10.221, 3.298, 17.96], [2.953, 8.058, 16.548], [0.698, 7.551, 14.537], [5.65, 3.251, 15.37], [1.95, 0.229, 12.481], [0.577, 9.045, 15.962], [8.253, 7.929, 19.698], [0.476, 4.078, 16.18], [7.955, 3.592, 13.738], [1.14, 5.814, 15.717], [1.249, 8.653, 17.737], [9.711, 3.864, 12.744], [3.872, 5.483, 15.17], [3.72, 3.449, 14.308], [5.733, 5.048, 20.118]]}, "structure_after_r2SCAN": {"cell_angstrom": [10.5, 10.5, 29.0], "elements": "O Si O O Si Si O O O O O Si O Si O Si O O Si O O O O Si Si O Si O Si O Si O O O Si Si O O Si O O O Si O Si O Si Si Si O O O Si Si O O O Si O O O O O O O Si O O O O O O O O O Hf Hf O O O O O O O O Hf O O O O O O O Hf O O O O O O Hf Hf O O O O Hf O Hf Hf O O O Hf Hf O O O O Hf O O O Hf O Hf O O O Hf Hf Hf O Hf O Hf O Hf Hf Hf Hf O O Hf O O Yb O Yb Yb O O O Yb O O O O Ta Yb O Ta O O Yb O", "tags": "1000001100100110001011011011110010101011100100010011000011100010000010102122111222221221122212122111122111111221111212211121222222222211112211111111111111111111111111", "positions_angstrom": [[8.809, 9.306, 9.603], [5.124, 1.172, 6.199], [5.323, 3.706, 8.537], [8.865, 1.651, 5.902], [7.66, 2.62, 6.421], [10.136, 1.412, 6.872], [6.169, 2.674, 17.634], [3.614, 0.491, 10.49], [8.237, 4.099, 6.169], [4.528, 6.225, 8.543], [10.286, 8.955, 11.929], [8.641, 9.618, 8.029], [7.549, 8.554, 5.177], [3.224, 1.016, 12.001], [2.826, 2.627, 11.978], [0.167, 6.698, 8.563], [8.772, 8.165, 7.327], [3.753, 8.69, 9.004], [2.886, 9.993, 9.402], [9.89, 0.076, 7.75], [9.396, 4.105, 10.042], [4.351, 1.063, 13.165], [0.75, 8.021, 7.767], [9.364, 8.296, 10.746], [1.432, 9.217, 11.825], [2.434, 0.303, 8.063], [6.624, 8.543, 11.101], [5.522, 0.021, 16.054], [2.782, 4.157, 11.352], [3.213, 4.246, 9.827], [5.025, 7.752, 8.588], [9.002, 6.321, 5.359], [6.125, 1.877, 10.268], [10.246, 2.674, 7.901], [5.722, 3.795, 16.516], [6.013, 2.256, 8.734], [7.971, 10.231, 14.826], [3.163, 4.462, 7.14], [9.737, 2.58, 9.505], [3.838, 4.83, 12.369], [6.955, 10.142, 11.319], [3.552, 1.296, 5.819], [1.809, 5.321, 6.838], [2.035, 7.992, 12.669], [9.44, 5.14, 6.387], [1.423, 5.681, 8.391], [2.34, 0.419, 6.453], [-0.078, 3.854, 11.349], [8.935, 7.883, 5.718], [7.305, 10.165, 7.304], [1.639, 9.348, 10.215], [0.47, 2.439, 10.607], [4.047, 4.688, 8.532], [1.264, 8.144, 6.218], [5.156, 1.198, 7.837], [0.493, 4.634, 6.117], [6.235, 8.071, 9.598], [7.364, 1.21, 11.101], [8.656, 1.482, 10.117], [9.471, 5.82, 7.865], [0.996, 1.225, 6.047], [10.416, 8.448, 5.314], [8.017, 7.756, 11.458], [2.024, 6.709, 5.971], [6.22, 2.295, 5.709], [6.49, 9.203, 6.256], [7.465, 2.416, 8.025], [5.609, 8.139, 7.112], [10.227, 7.108, 10.052], [2.268, 9.375, 5.931], [1.279, 4.749, 11.548], [5.518, 10.246, 5.522], [4.35, 4.891, 23.311], [8.987, 4.346, 15.25], [6.834, 10.14, 21.544], [8.309, 3.14, 22.93], [4.598, 3.3, 19.168], [5.548, 7.766, 19.705], [2.185, 10.056, 17.895], [1.584, 3.137, 21.545], [4.352, 8.389, 23.308], [6.831, 3.141, 21.548], [9.556, 3.149, 21.343], [4.352, 1.39, 23.308], [8.111, 1.325, 19.177], [5.719, 4.891, 21.838], [4.309, 10.142, 21.351], [5.366, 1.378, 19.706], [7.343, 1.809, 12.579], [1.584, 6.637, 21.547], [1.91, 1.385, 23.358], [9.604, 1.392, 23.297], [6.605, 5.086, 16.851], [0.471, 4.888, 21.83], [0.178, 8.461, 19.677], [7.164, 8.391, 23.359], [1.909, 4.885, 23.36], [4.873, 9.794, 18.273], [1.735, 4.265, 17.155], [1.53, 3.083, 14.728], [3.433, 10.405, 19.414], [0.474, 8.386, 21.828], [4.306, 6.642, 21.352], [2.98, 1.974, 19.04], [8.351, 5.161, 18.986], [8.992, 7.611, 14.625], [2.953, 5.803, 16.597], [0.253, 1.854, 19.706], [9.044, 9.78, 19.229], [0.474, 1.386, 21.827], [7.165, 1.389, 23.358], [4.214, 4.019, 17.124], [9.889, 7.307, 17.271], [6.713, 6.531, 18.636], [4.938, 8.539, 16.545], [1.91, 8.388, 23.358], [6.861, 7.655, 16.802], [6.833, 6.64, 21.548], [1.587, 10.138, 21.542], [8.878, 9.089, 16.064], [1.781, 6.822, 18.204], [0.274, 4.75, 19.745], [9.603, 4.892, 23.304], [9.058, 3.071, 19.252], [9.604, 8.389, 23.299], [8.31, 6.638, 22.932], [4.304, 3.146, 21.353], [9.557, 6.641, 21.343], [7.162, 4.89, 23.361], [3.055, 3.136, 22.937], [8.31, 10.139, 22.928], [5.721, 1.39, 21.837], [9.56, 10.141, 21.343], [3.056, 10.136, 22.934], [3.027, 4.662, 19.43], [9.885, 6.596, 19.125], [2.907, 8.552, 19.913], [3.589, 6.815, 19.495], [3.056, 6.636, 22.937], [5.722, 8.391, 21.836], [6.315, 0.668, 17.915], [6.67, 5.518, 13.648], [7.71, 9.845, 17.684], [1.504, 3.329, 18.92], [4.533, 6.695, 17.674], [5.32, 8.246, 14.658], [4.844, 6.587, 13.32], [10.136, 9.898, 17.599], [7.688, 6.193, 15.364], [6.054, 10.24, 13.971], [5.445, 8.243, 12.109], [10.134, 3.172, 17.538], [2.885, 7.96, 16.226], [0.524, 7.446, 14.115], [5.729, 3.212, 15.0], [1.923, 0.143, 12.449], [0.524, 8.948, 15.542], [8.217, 7.847, 19.303], [0.342, 4.022, 15.784], [7.706, 3.612, 13.601], [1.023, 5.772, 15.344], [1.212, 8.577, 17.339], [9.552, 3.879, 12.663], [3.799, 5.41, 14.877], [3.663, 3.354, 14.078], [5.667, 4.943, 19.703]]}, "run_times": ["melt and quench of 2 cells with the learned potential PET-MAD, 64 runs (166 atoms): 2,061 to 5,567 s each on 4 vCPUs (AMD EPYC, Intel Xeon).", "r²SCAN relaxation in VASP, 128 runs (166 atoms): 935 to 7,889 s each on 16 vCPUs (AMD EPYC, Intel Xeon).", "HSE06 single point in VASP, 4 runs (166 atoms): 1,552 to 1,945 s each on 16 vCPUs (AMD EPYC)."]}